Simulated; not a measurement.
{"formula": "C28H30N4O14S2", "space_group": "P-1", "property": "orbital make-up of the electronic states", "method": {"name": "r²SCAN+rVV10, with Löwdin's projections of the states", "program": "our DFT code", "known_error": "In our tests on 61 crystals, our DFT code and VASP agreed within 0.05 eV on a centre and 1 point on a share nine times in ten, but another choice of orbitals often changes a share by 10 to 60% of itself, and typically moves a centre by 0.1 eV, or by 0.3 for an early metal's d and 0.7 for a metal's p."}, "notes": ["Our DFT code projects the states on free atoms' orbitals, made orthogonal by Löwdin's method, and our own script averages over energy, so counts and shares are approximate.", "A shell's centre is the mean energy of the middle 80% of its filled states, over all its element's atoms, and its marks are the means around their 10% and 90% points. Its count includes its share of the bonds, so a formally empty shell has one too.", "Energies are from the valence-band top, and states are counted down to −12 eV. A shell may have gaps between its marks, so its centre is a mean and needn't be a level. Weight in a distant band can pull a mark far out, and the centre too.", "The shares of the highest filled and the lowest empty state are means over any states that are degenerate with them. Those within 0.3 eV can differ, since a flatter band nearby can outweigh that state.", "The rest of the states lies in shells that aren't named, such as most elements' outer s, or in no orbital, as between the atoms.", "The remaining notes are on the crystal's structure and ground state.", "In a crystal of molecules, the gap in r²SCAN+rVV10 was typically 35 to 45% narrower than by G₀W₀ in our tests."], "caution": "Some of these results are doubtful; see the notes after them.", "structure": {"cell": {"a": 7.889, "b": 8.509, "c": 11.006, "alpha": 91.3, "beta": 100.15, "gamma": 92.06}, "sites": [["C", "2i", -0.0105, 0.2337, 0.023], ["C", "2i", 0.0453, 0.5234, 0.3845], ["C", "2i", 0.0565, 0.3695, 0.5671], ["C", "2i", 0.1099, 0.6861, 0.812], ["C", "2i", 0.0893, 0.5452, 0.2584], ["C", "2i", 0.0867, 0.3628, 0.0724], ["C", "2i", 0.1015, 0.3929, 0.4524], ["C", "2i", 0.2528, 0.0173, 0.2636], ["C", "2i", 0.2607, 0.956, 0.3814], ["C", "2i", 0.3609, 0.9653, 0.187], ["C", "2i", 0.3807, 0.8402, 0.4212], ["C", "2i", 0.3893, 0.7798, 0.5461], ["C", "2i", 0.4787, 0.8494, 0.2258], ["C", "2i", 0.4892, 0.7878, 0.342], ["H", "2i", 0.0005, 0.1591, 0.9447], ["H", "2i", 0.0326, 0.6512, 0.2179], ["H", "2i", 0.1008, 0.2679, 0.6195], ["H", "2i", 0.1778, 0.9531, 0.5309], ["H", "2i", 0.1837, 0.6841, 0.7383], ["H", "2i", 0.2137, 0.8903, 0.9074], ["H", "2i", 0.1609, 0.1066, 0.235], ["H", "2i", 0.1805, 0.3085, 0.4161], ["H", "2i", 0.1955, 0.4227, 0.0447], ["H", "2i", 0.2282, 0.5522, 0.2604], ["H", "2i", 0.357, 1.0158, 0.097], ["H", "2i", 0.4507, 0.5054, 0.8145], ["H", "2i", 0.4197, 0.3013, 0.6269], ["H", "2i", 0.5068, 0.6463, 0.669], ["H", "2i", 0.527, 0.6691, 0.8681], ["O", "2i", 0.1545, 0.011, 0.4522], ["O", "2i", 0.2456, 0.085, 0.8665], ["O", "2i", 0.2931, 0.8268, 0.6158], ["O", "2i", 0.312, 0.3584, 0.8341], ["O", "2i", 0.5051, 0.6752, 0.5787], ["O", "2i", 0.5086, 0.7816, 0.0016], ["O", "2i", 0.5308, 0.5922, 0.8012], ["N", "2i", 0.0228, 0.4103, 0.1754], ["N", "2i", 0.1313, 0.7931, 0.9035], ["S", "2i", 0.3828, 0.2078, 0.8759]], "relaxed_in": "r²SCAN+rVV10", "starting_structure": "a measured one from the Crystallography Open Database"}, "values": {"filled_shells": {"C 2p": {"electrons_per_atom": 2.7, "centre_eV": -5.02, "lower_mark_eV": -9.8, "upper_mark_eV": -0.9}, "H 1s": {"electrons_per_atom": 0.6, "centre_eV": -6.57, "lower_mark_eV": -10.2, "upper_mark_eV": -3.3}, "O 2p": {"electrons_per_atom": 4.8, "centre_eV": -3.75, "lower_mark_eV": -8.0, "upper_mark_eV": -1.2}, "N 2p": {"electrons_per_atom": 3.2, "centre_eV": -6.38, "lower_mark_eV": -10.8, "upper_mark_eV": -2.3}, "S 3p": {"electrons_per_atom": 1.5, "centre_eV": -6.78, "lower_mark_eV": -10.5, "upper_mark_eV": -4.4}}, "shares_within_0.3_eV_of_the_valence_band_top_percent": {"C 2p": 65, "O 2p": 34, "the rest": 1}, "shares_within_0.3_eV_of_the_conduction_band_bottom_percent": {"C 2p": 78, "O 2p": 17, "H 1s": 1, "the rest": 4}, "shares_of_the_highest_filled_state_percent": {"C 2p": 67, "O 2p": 32, "the rest": 1}, "shares_of_the_lowest_empty_state_percent": {"C 2p": 75, "O 2p": 19, "H 1s": 1, "the rest": 4}}, "ground_state": {"method": "r²SCAN+rVV10", "program": "our DFT code", "energy_above_hull_meV_per_atom": 189, "magnetic_order": "none"}, "notes_on_the_results": {"notes": ["What a shell has below the lowest energy that is counted, as in the 2s bands of N, O and F, is left out, so its count can be short. That limit may run through a band here, so the marks and centres of H 1s, N 2p and S 3p may depend on it.", "The remaining notes are on the crystal's structure and ground state.", "The crystal's relaxation moved far from the starting structure.", "Its volume ends 7% smaller than in the measured structure from which it began. The calculation leaves out thermal and zero-point expansion."]}, "run_times": {"this_property": ["Our DFT code, r²SCAN+rVV10 single point with density of states (78 atoms, 36 k-points, 245-point k-mesh for the density of states): 4.1 min on 16 vCPUs (Intel Xeon)."]}}